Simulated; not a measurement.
{"formula": "AgZn2AlS4", "space_group": "I-42m", "property": "point defect", "of": {"defect": "Si on Al's site"}, "method": {"name": "HSE06 supercell at one k-point, with the atoms held where r²SCAN left them after a search in PBEsol, and corrected for its size", "program": "VASP 6.6.1, with our DFT code for the band gap and the permittivities, and pydefect 0.10.1 for the correction", "known_error": "Twenty donors' levels were 0.13 eV from measured ones on average, but the eight deeper than 0.1 eV were 0.3 off and the worst 1.2."}, "notes": ["Charges from +1 to −1 were calculated, in a supercell of 48 atoms whose images lie 10.2 Å apart. There, at one mean-value k-point, away from Γ, VASP relaxed nine defect structures with PBEsol, and then, with r²SCAN, the best at each charge that the defect held. A relaxation stops, often at its first step in the second functional, once it is predicted to gain under 4 meV more in the first or 8 meV in the second, and that gain is counted. One that runs out of steps may have up to 50 meV left. The size correction (after Kumagai and Oba) uses a static permittivity of 8.1 to 8.3 by axis.", "Only the nearest neighbours are listed, so longer bonds may be left out.", "The remaining notes are on the crystal's structure and ground state.", "r²SCAN puts Cu's and Ag's filled d levels too high, so such a compound's gap is typically 0.6 to 1.1 eV too narrow, and can close."], "caution": "Some of these results are doubtful; see the notes after them.", "values": {"host_band_gap_eV": 3.09, "stable_charges": [1, 0], "transition_levels": [{"charges": "+1/0", "above_valence_band_eV": 3.04, "below_conduction_band_eV": 0.04, "kind": "shallow donor"}]}, "structure": {"cell": {"a": 5.538, "c": 10.63}, "sites": [["Ag", "2a", 0, 0, 0], ["Zn", "4d", 0, 0.5, 0.25], ["Al", "2b", 0, 0, 0.5], ["S", "8i", 0.2292, 0.2292, 0.3711]], "relaxed_in": "r²SCAN", "starting_structure": "a calculated one from the Alexandria database"}, "ground_state": {"method": "r²SCAN", "program": "our DFT code", "energy_above_hull_meV_per_atom": 13, "magnetic_order": "none"}, "notes_on_the_results": {"notes": ["VASP then ran HSE06 on four of the defect's structures and on the perfect cell, with the atoms held. Those are the states that were stable in r²SCAN or might become so, and the hybrid hasn't tested any other charge. The valence-band top is the perfect cell's highest level, moved by r²SCAN's step from its k-point to the true top, and the gap of 3.1 eV is HSE06's by our DFT code.", "As the Fermi level rises through the gap, the defect's charge goes from +1 to 0. (+1/0) is shallow: no deeper state of its electron was found, and a hydrogen-like model with a calculated band mass of 0.23 free-electron masses binds it by roughly 0.045 eV. No negative state was found to be stable in the gap (though the crossing (+1/−1) lies only 0.01 eV inside the conduction band).", "Counting from the valence-band top, the study from r²SCAN's energies, in the same gap, has (+1/0) at 2.90 eV; (0/−1) unsettled at 3.09 eV. That study's energy at a charge of 0 isn't plain r²SCAN's, whose self-interaction tends to spread a carrier. The trapped electron's energy is taken from its orbital, as calculated in the same structure without that carrier. Not all of that study's levels are settled.", "At a charge of +1, it has 4 S at 2.15 Å, where Al had 4 S at 2.26 Å.", "A shallow level's depth isn't the hybrid's own, since the model takes its mass and permittivity from the study in r²SCAN. HSE06 often makes so wide a gap too narrow, by a few tenths of an eV or, in the widest, by over 2 eV, so levels may lie further from one edge or both than is given, and one just inside the true gap may be missed."]}, "run_times": {"this_property": ["Our DFT code, r²SCAN single point (8 atoms, 75 k-points): 6 s on 4 vCPUs (AMD EPYC).", "Our DFT code, HSE06 single point with band energies (8 atoms, 75 k-points, bands at 3 k-points): 30 s on 16 vCPUs (AMD EPYC).", "Our DFT code, r²SCAN single point with band energies (8 atoms, 147 k-points, bands at 4 k-points): 8 s on 4 vCPUs (AMD EPYC).", "Our DFT code, r²SCAN DFPT Γ-point phonons, permittivity and Born charges with their ground state (8 atoms, 5×5×5 k-mesh, further k-points of its own for the field's response): 22 s on 16 vCPUs (AMD EPYC).", "pydefect, finite-size charge corrections, 13 runs: 1 to 5 s each on 4 vCPUs (AMD EPYC), summing to 38 s.", "Its runs, timed or not, include those on the perfect crystal, and the semilocal search for the defect's structures."]}}